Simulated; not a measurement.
{"formula": "RaAsF", "space_group": "Cmcm", "property": "band gap", "method": {"name": "HSE06, without phonons or spin–orbit coupling, but for the values that name the coupling", "program": "dft", "known_error": "In our tests HSE06 closed several narrow gaps, of up to 0.3 eV, and an optical one of 0.75 eV. A zero can also be false where the real crystal has a lower symmetry."}, "notes": ["The calculation keeps the crystal's symmetry, so it could miss a gap that needs orbitals or charges to order, or atoms to pair.", "The remaining notes are on the crystal's structure and ground state.", "Nearly all the compounds of Ra from which the hull is built are copies of like elements' compounds, so a missing competing phase is likelier than usual."], "values": {"band_gap_eV": 0.0, "band_gap_with_spin_orbit_eV": 0.0}, "structure": {"cell": {"a": 4.662, "b": 15.078, "c": 4.313}, "sites": [["Ra", "4c", 0, 0.1483, 0.25], ["As", "4c", 0, 0.4569, 0.25], ["F", "4c", 0, 0.7428, 0.25]], "relaxed_in": "r²SCAN+rVV10", "starting_structure": "a guess, made by putting other elements into another crystal's structure, with its cell estimated from like compounds, by learned potentials and a fit to DFT's volumes"}, "ground_state": {"method": "r²SCAN+rVV10", "program": "dft", "energy_above_hull_meV_per_atom": 0, "band_gap_eV": 0.0, "band_gap_with_spin_orbit_eV": 0.0, "magnetic_order": "none"}, "notes_on_the_results": {"notes": ["When HSE06 is made self-consistent with spin–orbit coupling, there is still no gap."]}, "run_times": {"this_property": ["HSE06 single point with band energies (6 atoms, 100 k-points, bands at 9 k-points): 17 s on 16 vCPUs (Intel Xeon).", "r²SCAN+SOC single point with band energies (6 atoms, 192 k-points, with a search for the band edges over many further k-points): 2.1 min on 16 vCPUs (Intel Xeon).", "HSE06+SOC single point with band energies (6 atoms, 100 k-points, bands at 3 k-points): 2.6 h on 32 vCPUs (Intel Xeon).", "r²SCAN single point, 2 runs (6 atoms): 8 s (64 k-points) and 48 s (576 k-points) on 4 vCPUs (Intel Xeon).", "r²SCAN single point with band energies (6 atoms, 280 k-points, bands at 262 k-points): 17 s on 16 vCPUs (Intel Xeon).", "Together these used 83 vCPU-hours."]}}